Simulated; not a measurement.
{"formula": "BaPt", "space_group": "P6_3/mmc", "property": "shifts of the vibrations at Γ with pressure", "method": {"name": "harmonic modes at Γ, from force constants by perturbation theory in r²SCAN, in cells with 2% less and more volume, with the shape and atoms relaxed", "program": "The DFT code, with our own scripts for the modes and their slopes", "known_error": "In our only test on a metal, Sb, the slope was nearly twice the measured one, while in 14 insulators without moments, half of 62 measured slopes, all under 10 cm⁻¹ per GPa, were met within 0.4."}, "notes": ["A Grüneisen parameter is −d ln ν/d ln V, and a slope is that times the frequency over the bulk modulus, both at zero pressure and 0 K.", "In our tests, two codes' Grüneisen parameters differed by up to 0.15 for lines above 170 cm⁻¹, and mostly by up to 0.4 for those from 90 to 150, and none under 90 was compared. For a line near 90 cm⁻¹ that pressure softens fast, they were −5.9 and −4.4.", "In our tests on 20 non-magnetic metals in r²SCAN, 1.5 times the k-points along each axis changed the highest line's Grüneisen parameter by 3% or less in 18, and by 10 and 14% in the other two.", "The k-points can move a metal's low modes far: in our tests a denser mesh raised one by half in one metal, and made a large imaginary one real in another.", "The values leave out spin–orbit coupling."], "caution": "Some of these results are doubtful; see the notes after them.", "values": {"highest_mode_slope_cm-1_per_GPa": 5.6, "highest_mode_gruneisen_parameter": 2.1, "least_gruneisen_parameter_of_modes_from_50_cm-1": 0.9, "modes": [{"frequency_cm-1": 53, "symmetry": "A2u", "allowed_in": "infrared", "gruneisen_parameter": 1.2, "slope_cm-1_per_GPa": 1.2, "kinetic_energy_and_motion": "Ba 59%, Pt 41%"}, {"frequency_cm-1": 66, "symmetry": "E2u", "allowed_in": "neither Raman nor infrared", "gruneisen_parameter": 1.3, "slope_cm-1_per_GPa": 1.6, "kinetic_energy_and_motion": "Pt 100%"}, {"frequency_cm-1": 89, "symmetry": "E2g", "allowed_in": "Raman", "gruneisen_parameter": 1.3, "slope_cm-1_per_GPa": 2.2, "kinetic_energy_and_motion": "Ba 100%"}, {"frequency_cm-1": 97, "symmetry": "E1u", "allowed_in": "infrared", "gruneisen_parameter": 2.2, "slope_cm-1_per_GPa": 4.1, "kinetic_energy_and_motion": "Ba 59%, Pt 41%"}, {"frequency_cm-1": 101, "symmetry": "B1g", "allowed_in": "neither Raman nor infrared", "gruneisen_parameter": 0.9, "slope_cm-1_per_GPa": 1.6, "kinetic_energy_and_motion": "Ba 100%"}, {"frequency_cm-1": 141, "symmetry": "B2u", "allowed_in": "neither Raman nor infrared", "gruneisen_parameter": 2.1, "slope_cm-1_per_GPa": 5.6, "kinetic_energy_and_motion": "Pt 100%"}], "bulk_modulus_GPa": 53, "percent_change_of_axes_for_1_percent_of_volume": {"a": 0.4, "c": 0.2}}, "structure": {"cell": {"a": 5.082, "c": 5.452}, "sites": [["Ba", "2c", "1/3", "2/3", 0.25], ["Pt", "2a", 0, 0, 0]], "relaxed_in": "r²SCAN", "starting_structure": "a measured one from the Crystallography Open Database"}, "ground_state": {"method": "r²SCAN", "program": "dft", "energy_above_hull_meV_per_atom": 0, "magnetic_order": "none"}, "notes_on_the_results": {"notes": ["If it's really a metal, free electrons largely hide the infrared lines.", "A separate calculation of its harmonic spectrum, by frozen waves, found no imaginary mode at its own wavevectors.", "The remaining notes are on the crystal's structure and ground state.", "Learned potentials relaxed some other structures of this formula and put them higher, and DFT didn't calculate them, so one may still be lower."]}, "run_times": {"this_property": ["r²SCAN relaxation in a fixed cell, 5 runs (4 atoms, 2,028 k-points, 1 step): 8 to 10 s each on 16 vCPUs (AMD EPYC), summing to 44 s.", "r²SCAN DFPT Γ-point phonons with their ground state, 3 runs (4 atoms, 2,028 k-points): 2.9 to 3.4 min each on 16 vCPUs (AMD EPYC), summing to 9.6 min.", "Together these used 2.8 vCPU-hours."]}}